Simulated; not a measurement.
{"formula": "Ag2Al2Te3S", "space_group": "C2", "property": "point defect", "of": {"defect": "N on Te's site", "site": ["Te", "2a", 0, 0.7032, 0]}, "method": {"name": "DD-RSH-CAM supercell at one k-point, with the atoms held where r²SCAN+rVV10 left them after a search in PBEsol, and corrected for its size", "program": "VASP 6.6.1, with our DFT code for the band gap and the permittivities, and pydefect 0.10.1 for the correction", "known_error": "Four deep acceptors' levels were 0.4 to 1.2 eV deeper than measured."}, "notes": ["Only the nearest neighbours are listed, so longer bonds may be left out.", "A shallow level's depth isn't the hybrid's own, since the model takes its mass and permittivity from the study in r²SCAN.", "The remaining notes are on the crystal's structure and ground state.", "r²SCAN+rVV10 puts Cu's and Ag's filled d levels too high, so such a compound's gap is typically 0.6 to 1.1 eV too narrow, and can close."], "caution": "Some of these results are doubtful; see the notes after them.", "values": {"host_band_gap_eV": 2.54, "stable_charges": [0, -1], "transition_levels": [{"charges": "0/-1", "above_valence_band_eV": 0.07, "below_conduction_band_eV": 2.47, "kind": "shallow acceptor"}]}, "structure": {"cell": {"a": 12.931, "b": 6.252, "c": 6.12, "beta": 116.75}, "sites": [["Ag", "4c", 0.1121, 0, 0.8313], ["Al", "4c", 0.1183, 0.4647, 0.3849], ["Te", "2a", 0, 0.7032, 0], ["Te", "4c", 0.2476, 0.2207, 0.2635], ["S", "2b", 0, 0.2751, 0.5]], "relaxed_in": "r²SCAN+rVV10", "starting_structure": "a calculated one, made by putting other elements into a structure from the Materials Project or the Crystallography Open Database and relaxing it with the learned potential PET-OMat"}, "ground_state": {"method": "r²SCAN+rVV10", "program": "our DFT code", "energy_above_hull_meV_per_atom": 37, "magnetic_order": "none"}, "notes_on_the_results": {"notes": ["Charges from +1 to −1 were calculated, in a supercell of 48 atoms whose images lie 11.5 Å apart. There, at one mean-value k-point, away from Γ, VASP relaxed nine defect structures with PBEsol, and then, with r²SCAN+rVV10, the best at each charge that the defect held. A relaxation stops, often at its first step in the second functional, once it is predicted to gain under 4 meV more in the first or 8 meV in the second, and that gain is counted. One that runs out of steps may have up to 50 meV left. The size correction (after Kumagai and Oba) uses a static permittivity of 8.9 to 9.5 by axis. Of two sites it is on the one that is lowest at a charge of −1, by 0.05 eV in PBEsol. Its other charges were started only there, and on another site its levels may differ.", "VASP then ran DD-RSH-CAM on two of the defect's structures and on the perfect cell, with the atoms held. Those are the states that were stable in r²SCAN or might become so, and the hybrid hasn't tested any other charge. The valence-band top is the perfect cell's highest level, moved by r²SCAN's step from its k-point to the true top, and the gap of 2.5 eV is DD-RSH-CAM's by our DFT code. These values leave out spin–orbit coupling, which narrows the ground state's gap by 0.09 eV. DD-RSH-CAM's share of exact exchange falls from 100% at short range to 14% at long range, which is the inverse of the crystal's electronic permittivity, and is half way between at 0.4 Å.", "As the Fermi level rises through the gap, the defect's charge goes from 0 to −1. (0/−1) is shallow: no deeper state of its hole was found, and a hydrogen-like model with a calculated band mass of 0.42 free-electron masses binds it by roughly 0.067 eV. No positive state was found to be stable in the gap.", "Counting from the valence-band top, the study from r²SCAN+rVV10's energies, in HSE06's gap of 2.2 eV, has (0/−1) shallow, about 0.067 eV from the valence-band top by a hydrogen-like model.", "At a charge of −1, it has 2 Al at 1.82 Å and 2 Ag at 2.23 Å, where Te had 2 Al at 2.62 Å and 2 Ag at 2.82 Å, and lies 0.7 Å off the site, and 2 Ag atoms have moved 1.3 Å towards the defect's site.", "In DD-RSH-CAM some of the charge is in a band at a charge of 0, so that state is left out.", "These further numbers aren't settled. A state at a charge of 0 isn't counted, since some of the charge is in a band. If it is counted, then by DD-RSH-CAM's own states, at 0 and −1, (0/−1) lies 0.19 eV above the valence-band top. The energy of so spread a hole depends on the cell. At its one k-point, the perfect crystal's highest filled level lies 0.19 eV below the valence-band top, and the hole gains up to 0.23 eV by exchange with itself."]}, "run_times": {"this_property": ["Our DFT code, r²SCAN DFPT permittivity and Born charges with their ground state (8 atoms, 72 k-points, further k-points of its own for the field's response): 35 s on 16 vCPUs (AMD EPYC).", "Our DFT code, RPA@r²SCAN dielectric matrix at one q-point with its ground state (8 atoms, 4 k-points, 922 empty bands, 150 eV screening cutoff): 51 s on 16 vCPUs (Intel Xeon).", "Our DFT code, DD-RSH-CAM single point (8 atoms, 50 k-points): 97 s on 16 vCPUs (AMD EPYC).", "Our DFT code, DD-RSH-CAM's screened stand-in single point with band energies (8 atoms, 50 k-points, bands at 4 k-points): 99 s on 16 vCPUs (AMD EPYC).", "Our DFT code, r²SCAN single point, 2 runs (8 atoms): 8 s (48 k-points) and 11 s (180 k-points) on 4 vCPUs.", "Our DFT code, r²SCAN single point with band energies, 3 runs (8 atoms): from 8 s (48 k-points, bands at 5 k-points) to 20 s (48 k-points, bands at 106 k-points) on 4 vCPUs, summing to 36 s.", "Our DFT code, HSE06 single point with band energies (8 atoms, 50 k-points, bands at 4 k-points): 2.2 min on 16 vCPUs (AMD EPYC).", "Our DFT code, r²SCAN DFPT Γ-point phonons, permittivity and Born charges with their ground state (8 atoms, 72 k-points, further k-points of its own for the field's response): 76 s on 16 vCPUs (Intel Xeon).", "pydefect, finite-size charge corrections, 9 runs: 2 s each on 4 vCPUs (AMD EPYC), summing to 18 s.", "Its runs, timed or not, include those on the perfect crystal, and the semilocal search for the defect's structures."]}}